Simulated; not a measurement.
{"formula": "AuHf3N2", "space_group": "P6_3/mmc", "property": "electric field gradients and quadrupole couplings", "method": {"name": "r²SCAN", "program": "dft", "known_error": "These runs use's own PAW data, which differ from the ground state's."}, "notes": ["The gradients are for atoms at rest. Vzz is the tensor's principal value of largest size. A coupling is the size of eQVzz/h, for the isotope's tabulated quadrupole moment Q (Stone, IAEA, INDC(NDS)-0833, 2021). A site's number counts its element's sites in the structure's order.", "Spin–orbit coupling is left out, which can move the gradients at and beside Au and Hf. In our tests it moved some heavy elements' by next to nothing, and Bi's in Bi₂Se₃ by over half."], "caution": "Some of these results are doubtful; see the notes after them.", "structure": {"cell": {"a": 3.25, "c": 18.929}, "sites": [["Au", "2b", 0, 0, 0.25], ["Hf", "2a", 0, 0, 0], ["Hf", "4f", "1/3", "2/3", 0.1341], ["N", "4f", "1/3", "2/3", 0.569]], "relaxed_in": "r²SCAN", "starting_structure": "a calculated one from the Open Quantum Materials Database"}, "values": {"sites": {"Au": {"Vzz_1e21_V_per_m2": -50.8, "asymmetry": 0.0, "Vzz_axis": "along c", "isotope": "197Au", "quadrupole_coupling_size_MHz": 672, "highest_NQR_line_MHz": 336}, "Hf1": {"Vzz_1e21_V_per_m2": 0.72, "asymmetry": 0.0, "isotope": "177Hf", "quadrupole_coupling_size_MHz": 58.3, "highest_NQR_line_MHz": 12.5}, "Hf2": {"Vzz_1e21_V_per_m2": 6.79, "asymmetry": 0.0, "isotope": "177Hf", "quadrupole_coupling_size_MHz": 553, "highest_NQR_line_MHz": 119}, "N": {"Vzz_1e21_V_per_m2": -0.4, "asymmetry": 0.0, "isotope": "14N", "quadrupole_coupling_size_MHz": 0.197, "highest_NQR_line_MHz": 0.148}}}, "ground_state": {"method": "r²SCAN", "program": "dft", "energy_above_hull_meV_per_atom": 99, "magnetic_order": "none"}, "notes_on_the_results": {"notes": ["By Löwdin's projections in the DFT code, Au's d orbitals hold 9.51 electrons, and dxy + dx²−y² − (dxz + dyz)/2 − dz² is +0.08, with z along the axis of Vzz. These counts move charge from anions to cations, so they compare only between sites with like neighbours, and to about 0.03 electron. A positive imbalance makes Vzz more positive, but uneven p orbitals, which aren't counted, often outweigh it.", "The gradient at Au is less sure than the known error says. Those of linear gold(I) were 11 to 38% too small, and those of square-planar gold(III) up to 1.9 mm/s off, most of all where the measured one is near zero.", "At Hf1, Hf2 and N, a coarser mesh of k-points may change the gradient by up to a quarter, or by 0.04 × 10²¹ V/m² where it is small."]}, "run_times": {"this_property": ["r²SCAN single point with electric field gradients (12 atoms, 1,600 k-points): 1.9 min on 4 vCPUs (Intel Xeon).", "r²SCAN single point with electric field gradients on a coarser k-mesh as a check (12 atoms, 675 k-points): 46 s on 4 vCPUs (Intel Xeon).", "r²SCAN single point (12 atoms, 675 k-points): 52 s on 4 vCPUs (Intel Xeon).", "Together these used 14 vCPU-minutes."]}}